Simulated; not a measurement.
{"formula": "BaLaF6", "space_group": "P-1", "property": "electric field gradients and quadrupole couplings", "method": {"name": "r²SCAN", "program": "dft", "known_error": "In our tests on 74 crystals, none a known magnet or with a U, 83 quadrupole couplings lay typically 10% from the measured ones, but small ones can be far off, and in four salts with nearly degenerate d orbitals Fe's Mössbauer splittings were mostly 1.6 to 3 times too large."}, "notes": ["The gradients are for atoms at rest. Vzz is the tensor's principal value of largest size. A coupling is the size of eQVzz/h, for the isotope's tabulated quadrupole moment Q (Stone, IAEA, INDC(NDS)-0833, 2021). A site's number counts its element's sites in the structure's order.", "The gradients are those of the magnetic state, whose order, uneven filling of the orbitals or slight distortion can give a site a gradient or an asymmetry that the structure's symmetry forbids. Where it makes a site's atoms differ, the largest is given. An NQR line leaves out the hyperfine field of that order, which would split it.", "The remaining notes are on the crystal's structure and ground state.", "Where the moments lie on non-metals, the gap in r²SCAN can be far narrower than a hybrid functional's.", "r²SCAN can choose the wrong magnetic order, or give one to a crystal that really has none."], "caution": "Some of these results are doubtful; see the notes after them.", "structure": {"cell": {"a": 7.652, "b": 8.663, "c": 8.643, "alpha": 104.46, "beta": 111.3, "gamma": 92.99}, "sites": [["Ba", "2i", 0.1729, 0.4302, 0.236], ["Ba", "2i", 0.3012, 0.3194, 0.7606], ["La", "2i", 0.2194, 0.9057, 0.249], ["La", "2i", 0.3436, 0.7997, 0.7664], ["F", "1a", 0, 0, 0], ["F", "1f", 0.5, 0, 0.5], ["F", "2i", 0.0382, 0.3322, 0.8906], ["F", "2i", 0.1187, 0.1576, 0.4102], ["F", "2i", -0.0993, -0.0141, 0.2874], ["F", "2i", 0.1305, 0.5569, 0.68], ["F", "2i", 0.1969, 0.7736, 0.4648], ["F", "2i", 0.1388, 0.8071, 0.9321], ["F", "2i", 0.4194, 0.5116, 0.5687], ["F", "2i", 0.3526, 0.1705, 0.2479], ["F", "2i", 0.4878, 0.0788, 0.873], ["F", "2i", 0.3544, 0.6748, 0.2109], ["F", "2i", 0.4803, 0.3792, 0.0947]], "relaxed_in": "r²SCAN", "starting_structure": "a guess, made by putting other elements into another crystal's structure, and relaxing or resizing it with learned potentials"}, "values": {"sites": {"Ba1": {"Vzz_1e21_V_per_m2": -5.61, "asymmetry": 0.26, "isotope": "137Ba", "quadrupole_coupling_size_MHz": 32.0, "highest_NQR_line_MHz": 16.2}, "Ba2": {"Vzz_1e21_V_per_m2": -9.55, "asymmetry": 0.63, "isotope": "137Ba", "quadrupole_coupling_size_MHz": 54.5, "highest_NQR_line_MHz": 29.0}, "La1": {"Vzz_1e21_V_per_m2": 13.0, "asymmetry": 0.52, "Vzz_axis": "at 60° to its shortest bond (to F)", "isotope": "139La", "quadrupole_coupling_size_MHz": 64.6, "highest_NQR_line_MHz": 13.4}, "La2": {"Vzz_1e21_V_per_m2": -11.7, "asymmetry": 0.54, "Vzz_axis": "at 13° to its shortest bond (to F)", "isotope": "139La", "quadrupole_coupling_size_MHz": 58.0, "highest_NQR_line_MHz": 12.1}, "F1": {"Vzz_1e21_V_per_m2": 26.6, "asymmetry": 0.23}, "F2": {"Vzz_1e21_V_per_m2": -3.34, "asymmetry": 0.83}, "F3": {"Vzz_1e21_V_per_m2": 1.65, "asymmetry": 0.41}, "F4": {"Vzz_1e21_V_per_m2": 25.1, "asymmetry": 0.09}, "F5": {"Vzz_1e21_V_per_m2": 24.0, "asymmetry": 0.22}, "F6": {"Vzz_1e21_V_per_m2": -1.68, "asymmetry": 0.77}, "F7": {"Vzz_1e21_V_per_m2": 2.92, "asymmetry": 0.54}, "F8": {"Vzz_1e21_V_per_m2": 9.37, "asymmetry": 0.2}, "F9": {"Vzz_1e21_V_per_m2": 24.1, "asymmetry": 0.04}, "F10": {"Vzz_1e21_V_per_m2": -1.81, "asymmetry": 0.9}, "F11": {"Vzz_1e21_V_per_m2": -1.35, "asymmetry": 0.58}, "F12": {"Vzz_1e21_V_per_m2": -1.35, "asymmetry": 0.93}, "F13": {"Vzz_1e21_V_per_m2": 1.46, "asymmetry": 0.51}}}, "ground_state": {"method": "r²SCAN", "program": "dft", "energy_above_hull_meV_per_atom": 65, "magnetic_order": "ferromagnetic", "kind_of_order_is_decided_in_this_method": false}, "notes_on_the_results": {"notes": ["Where the asymmetry is near 1, Vzz's sign and axis say little.", "The remaining notes are on the crystal's structure and ground state.", "The crystal's relaxation moved far from the starting structure.", "The magnetic order is undecided, since the lowest states are too close to rank with confidence."]}, "run_times": {"this_property": ["r²SCAN single point with electric field gradients (32 atoms, 128 k-points, spin-polarised): 3.3 min on 16 vCPUs (AMD EPYC)."]}}